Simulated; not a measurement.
{"formula": "PtSbAs", "space_group": "P2_1/c", "property": "Mössbauer parameters", "of": {"nucleus": "121Sb"}, "method": {"name": "r²SCAN", "program": "dft", "known_error": "In our tests its isomer shifts missed 16 measured ones by 0.5 mm/s on average, and its quadrupole couplings missed 83 measured ones of various elements, three of them Sb's, by 10% in the median."}, "notes": ["The parameters are for atoms at rest. Velocities are for the γ ray of 37.13 keV. The coupling is eQVzz, for the ground level's tabulated quadrupole moment Q of −543 mb (Stone, IAEA, INDC(NDS)-0833, 2021).", "The isomer shift is against InSb, from the density at the nucleus by a straight line that is fitted to the measured shifts of 16 sites. In our tests that line put InSb itself at +0.47 mm/s, and not at zero. How well it ranks similar crystals hasn't been tested.", "Spin–orbit coupling is left out, which can move the gradients at and beside Pt and Sb. In our tests it moved some heavy elements' by next to nothing, and Bi's in Bi₂Se₃ by over half."], "caution": "The crystal's structure or ground state is in some doubt; see the notes after the results.", "values": {"sites": {"Sb": {"isomer_shift_mm_per_s": -0.12, "quadrupole_coupling_mm_per_s": -4.57, "Vzz_1e21_V_per_m2": 10.4, "asymmetry": 0.48, "Vzz_axis": "towards a neighbouring As"}}}, "structure": {"cell": {"a": 6.461, "b": 6.27, "c": 6.468, "beta": 103.78}, "sites": [["Pt", "4e", 0.2386, 0.0091, 0.2455], ["Sb", "4e", 0.3496, 0.6225, 0.1494], ["As", "4e", 0.1411, 0.1281, 0.8587]], "relaxed_in": "r²SCAN", "starting_structure": "a calculated one from the Alexandria database"}, "ground_state": {"method": "r²SCAN", "program": "dft", "energy_above_hull_meV_per_atom": 42, "magnetic_order": "none"}, "notes_on_the_results": {"notes": ["By Löwdin's projections, Sb's valence shell holds 1.68 s and 3.20 p electrons, of which the p orbital along the axis of Vzz holds 0.95 electrons, and the two across it 1.13 each on average. These counts move charge from anions to cations, so they compare only between sites with like neighbours, and to about 0.03 electron. In our tests an imbalance of under 0.2 electron followed the gradient poorly. In a few test crystals an s electron was worth about −19 mm/s of shift, and a p electron +1.", "The remaining notes are on the crystal's structure and ground state.", "Another structure of this formula, one built by analogy with a form of PtBiSb, in space group P2_13, lies 24 meV per atom below the crystal."]}, "run_times": {"this_property": ["r²SCAN single point with electric field gradients, 2 runs (12 atoms): 13 s (360 k-points) and 28 s (720 k-points) on 16 vCPUs (Intel Xeon).", "r²SCAN single point (12 atoms, 360 k-points): 22 s on 16 vCPUs (Intel Xeon).", "Together these used 17 vCPU-minutes."]}}